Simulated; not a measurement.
{"formula": "BiPoCl", "space_group": "P3m1", "property": "one free layer's structure and bands, and the energy to peel it off the crystal", "method": {"name": "r²SCAN+rVV10", "program": "dft", "known_error": "In our tests its exfoliation energies lay within the wide scatter of measurements for three crystals and 35% under the one measurement for a fourth, the gaps of 11 monolayers were on average a fifth narrower than tunnelling spectra give on a substrate (which itself narrows them), and the ionisation energies of three dichalcogenides were within 0.15 eV of the usual values on a substrate, so that with the narrow gaps their affinities came out 0.4 to 0.6 eV too large, while wide-gap BN's ionisation energy was 1.5 eV too small."}, "notes": ["A layer's two faces differ, and the crystal's layers all point one way, so the free layer's energy includes that of the field across it, which the crystal lacks.", "The layer is polar, so its ionisation energies and affinities are for its lower face and then its upper one, by the heights in its structure.", "The layer's values leave out spin–orbit coupling, which can narrow a gap by up to about 1 eV, and move its edges, where they have Bi or Po states.", "The layer was relaxed with about 14 Å of vacuum between its images, keeping its symmetry, and wasn't tested for distortions or unstable vibrations. Its cell is converged to about 0.3% by its stress, with any steps made between relaxations in fixed cells.", "The space group and the ground state are the bulk crystal's, as are the sizes of the errors in the later notes, though their warnings about the method hold for the layer too.", "The remaining notes are on the crystal's structure and ground state.", "Nearly all the compounds of Po from which the hull is built are copies of like elements' compounds, so a missing competing phase is likelier than usual.", "Without spin–orbit coupling, the gap in r²SCAN+rVV10 of a compound of Pb, Bi or Po can be far wider than the real one, as it is in PbTe and Bi₂Te₃.", "With spin–orbit coupling a gap in r²SCAN+rVV10 is usually too narrow, so it needn't be nearer the real one than the gap without."], "caution": "Some of these results are doubtful; see the notes after them.", "structure": {"free_layer": {"layer_group_in_its_standard_setting": "p3m1", "cell": {"a": 4.312, "b": 4.312, "gamma": 120.0}, "columns": ["element", "x", "y", "height_Å"], "atoms": [["Bi", 0.0, 0.0, -0.133], ["Po", 0.6667, 0.3333, 1.708], ["Cl", 0.3333, 0.6667, -1.708]], "relaxed_in": "r²SCAN+rVV10"}, "bulk_crystal": {"cell": {"a": 4.312, "c": 6.252}, "sites": [["Bi", "1a", 0, 0, 0], ["Po", "1b", "1/3", "2/3", 0.2906], ["Cl", "1c", "2/3", "1/3", 0.7259]], "relaxed_in": "r²SCAN+rVV10", "starting_structure": "a guess, made by putting other elements into another crystal's structure, with its cell estimated from like compounds, by learned potentials and a fit to DFT's volumes"}}, "values": {"exfoliation_energy_meV_per_Å2": 20.8, "exfoliation_energy_meV_per_atom": 112, "layer_band_gap_eV": 1.68, "layer_gap_is_direct": true, "layer_valence_top_at": "Γ", "layer_conduction_bottom_at": "Γ", "layer_ionisation_energy_eV": [6.88, 5.46], "layer_electron_affinity_eV": [5.21, 3.79], "layer_step_in_vacuum_level_eV": 1.42, "layer_magnetic_order": "none", "layer_thickness_between_outermost_nuclei_Å": 3.42, "layer_strain_when_freed_percent": 0.0, "layer_spacing_in_the_crystal_Å": 6.25, "shortest_contact_between_layers_Å": 3.69}, "ground_state": {"method": "r²SCAN+rVV10", "program": "dft", "energy_above_hull_meV_per_atom": 0, "magnetic_order": "none"}, "notes_on_the_results": {"notes": ["Where the edges lie is less sure than the gap, since other valleys may come close.", "The layer's gap in HSE06 isn't given, since that is set up only for a layer with a gap of its own whose two faces' vacuum levels differ by under 0.5 eV.", "In the DFT code's r²SCAN+rVV10, with no dipole correction, the layer's gap is none, or under 0.05 eV, with spin–orbit coupling and 1.68 eV without. Without the dipole correction, the field of the layer's images can move both these results, so neither can be set against the 1.68 eV that it has with that correction. The coupling may close that gap. The coupling may have inverted the bands, which wasn't tested.", "The gap with spin–orbit coupling isn't given as a value, since its run lacks a dipole correction.", "The shortest contact between the crystal's layers is Po–Cl, which may be partly a chemical bond, unlike those in the van der Waals crystals of our tests."]}, "run_times": {"this_property": ["r²SCAN+rVV10 single point, 8 runs (3 atoms): from 6 s to 14 s (both of those: 180 k-points) on 4 vCPUs (AMD EPYC), summing to 80 s.", "r²SCAN+rVV10 relaxation in a fixed cell, 2 runs (3 atoms, 36 k-points, cell with vacuum): 29 s (4 steps) and 44 s (5 steps) on 4 vCPUs (AMD EPYC).", "r²SCAN+rVV10 single point with band energies, 4 runs (3 atoms, 36 k-points, cell with vacuum): from 10 s (bands at 8 k-points) to 23 s (bands at 50 k-points) on 4 vCPUs (AMD EPYC), summing to 62 s.", "r²SCAN+rVV10+SOC single point with band energies (3 atoms, 36 k-points, bands at 9 k-points, cell with vacuum): 27 s on 4 vCPUs (AMD EPYC).", "Together these used 16 vCPU-minutes."]}}